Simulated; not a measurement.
{"formula": "LaCu2Sb2", "space_group": "Cmcm", "property": "relaxed structure and formation energy", "method": {"name": "r²SCAN", "program": "dft", "known_error": "On compounds other than oxides and halides in our tests, it missed measured formation enthalpies by 0.06 eV per atom and volumes by 1.6% on average. Its competing phases and elements may have used any of our builds. Put on one zero, their energies agreed within 0.13 meV per atom in nine of ten, but about one magnetic run in fifty ended in another state."}, "notes": ["A learned potential took the relaxation's first steps, and DFT finished it. No distortion of lower symmetry was looked for, except any that an order of spins or orbitals brings, so the crystal may be unstable against one.", "The values with spin–orbit coupling rest on a further run, with no atom moved. All the others leave it out.", "The hull is built from a list of measured and predicted phases of these elements, in the same method. Most of those were relaxed by a learned potential and then loosely by DFT, which in a few left the potential's cell as it was.", "In our tests the cohesive energies of 22 transition metals missed by 0.4 eV per atom on average, and a compound carries its elements' errors in proportion.", "The states at the Fermi level are averaged over about 0.1 eV.", "A label such as Cu1 counts that element's sites, in the structure's order.", "The formation energy is relative to double hcp La, fcc Cu and rhombohedral Sb.", "Our list of phases has no other structure of this formula, so none was compared."], "values": {"formation_energy_eV_per_atom": -0.615, "energy_above_hull_meV_per_atom": 53, "cohesive_energy_eV_per_atom": 3.98, "band_gap_eV": 0.0, "states_at_fermi_level_per_eV_per_atom": 0.25, "unenhanced_sommerfeld_coefficient_mJ_per_K2_per_mol_of_atoms": 0.6, "density_g_per_cm3": 7.54, "volume_Å3_per_atom": 22.44, "magnetic_order": "none", "formation_energy_with_spin_orbit_eV_per_atom": -0.615, "band_gap_with_spin_orbit_eV": 0.0, "states_at_fermi_level_with_spin_orbit_per_eV_per_atom": 0.25, "dimensions_of_bonding": 3, "is_polar": false, "nearest_neighbours_Å": {"Cu–Cu": 2.5, "Cu–Sb": 2.65, "Sb–Sb": 3.09, "La–Sb": 3.29}, "neighbours": {"La": "8 Sb (4 at 3.29, 2 at 3.39 and 2 at 3.40 Å) and 4 Cu at 3.43 Å", "Cu1": "8 Cu (4 at 2.52 and 4 at 3.09 Å), 3 Sb (2 at 2.65 and 1 at 2.76 Å) and 2 La at 3.43 Å", "Cu2": "8 Cu (2 at 2.50, 2 at 2.52 and 4 at 3.09 Å), 2 Sb at 2.67 Å and 2 La at 3.43 Å", "Sb1": "5 Cu (2 at 2.65, 2 at 2.67 and 1 at 2.76 Å) and 4 La at 3.29 Å", "Sb2": "4 Sb at 3.09 Å and 4 La (2 at 3.39 and 2 at 3.40 Å)"}, "lowest_mixture_of_other_formulas": [{"formula": "LaCuSb2", "space_group": "P4/nmm", "share_of_atoms": 0.8, "formation_energy_eV_per_atom": -0.834, "structure_is_from": "the Materials Project"}, {"formula": "Cu", "share_of_atoms": 0.2}], "energy_above_that_mixture_meV_per_atom": 53}, "structure": {"cell": {"a": 4.383, "b": 23.453, "c": 4.365}, "sites": [["La", "4c", 0, 0.1392, 0.25], ["Cu", "4c", 0, 0.5268, 0.25], ["Cu", "4c", 0, 0.9739, 0.25], ["Sb", "4c", 0, 0.4089, 0.25], ["Sb", "4c", 0, 0.7501, 0.25]], "relaxed_in": "r²SCAN", "before_relaxation": {"source": "a calculated one from the Alexandria database", "space_group": "Cmcm", "cell": {"a": 4.405, "b": 23.32, "c": 4.392}, "sites": [["La", "4c", 0, 0.1385, 0.25], ["Cu", "4c", 0, 0.5277, 0.25], ["Cu", "4c", 0, 0.9728, 0.25], ["Sb", "4c", 0, 0.4064, 0.25], ["Sb", "4c", 0, 0.7502, 0.25]]}}, "notes_on_the_results": {"notes": ["The relaxed crystal is itself among the listed phases, one from Alexandria.", "No lower state came from starting with parallel spins."]}, "run_times": {"relaxation_and_ground_state": ["The learned potential PET-MAD, first guess at the structure, which DFT may not use (10 atoms): 12 s on 4 vCPUs (AMD EPYC).", "r²SCAN single point, 4 runs (10 atoms): from 9 s (42 k-points, spin-polarised) to 27 s (128 k-points, spin-polarised, light settings) on 4 vCPUs (Intel Xeon), summing to 68 s.", "r²SCAN single point (10 atoms, 495 k-points): 7 s on 16 vCPUs (AMD EPYC).", "r²SCAN relaxation (10 atoms, 243 k-points, 5 steps): 8 s on 16 vCPUs (AMD EPYC 9R45).", "r²SCAN single point with band energies (10 atoms, 243 k-points, bands at 177 k-points): 58 s on 4 vCPUs (Intel Xeon).", "r²SCAN single point with density of states (10 atoms, 100 k-points, 800-point k-mesh for the density of states): 40 s on 4 vCPUs (Intel Xeon).", "r²SCAN+SOC single point with density of states (10 atoms, 100 k-points, 800-point k-mesh for the density of states): 2.6 min on 4 vCPUs (Intel Xeon).", "Together these used 26 vCPU-minutes."]}}